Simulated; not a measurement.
{"formula": "YNi2Ge2", "space_group": "I4/mmm", "property": "orbital make-up of the electronic states", "method": {"name": "r²SCAN, with Löwdin's projections of the states", "program": "our DFT code", "known_error": "In our tests on 61 crystals, our DFT code and VASP agreed within 0.05 eV on a centre and 1 point on a share nine times in ten, but another choice of orbitals often changes a share by 10 to 60% of itself, and typically moves a centre by 0.1 eV, or by 0.3 for an early metal's d and 0.7 for a metal's p."}, "notes": ["Our DFT code projects the states on free atoms' orbitals, made orthogonal by Löwdin's method, and our own script averages over energy, so counts and shares are approximate.", "A shell's centre is the mean energy of the middle 80% of its filled states, over all its element's atoms, and its marks are the means around their 10% and 90% points. Its count includes its share of the bonds, so a formally empty shell has one too.", "Energies are from the Fermi level, and states are counted down to −12 eV, or −17 for Y 4d, Ge 4s and Ge 4p. A shell may have gaps between its marks, so its centre is a mean and needn't be a level. Weight in a distant band can pull a mark far out, and the centre too.", "Densities of states are of both spins, and are converged to about 5%, except beside narrow peaks and in dips. Those at the Fermi level are averaged over about 0.1 eV, so beside a steep edge they take in its tail.", "The rest of the states lies in shells that aren't named, such as most elements' outer s, or in no orbital, as between the atoms. Most metals' empty p shells aren't projected on, so their neighbours' counts and shares take in part of that weight.", "The d shell of Y is wide enough to take in part of the neighbours' states, so its weight in the filled states and at the Fermi level can be too high."], "structure": {"cell": {"a": 4.045, "c": 9.715}, "sites": [["Y", "2a", 0, 0, 0], ["Ni", "4d", 0, 0.5, 0.25], ["Ge", "4e", 0, 0, 0.3702]], "relaxed_in": "r²SCAN", "starting_structure": "a calculated one from the Materials Project"}, "values": {"filled_shells": {"Y 4d": {"electrons_per_atom": 2.1, "centre_eV": -2.77, "lower_mark_eV": -8.4, "upper_mark_eV": -0.3}, "Ni 3d": {"electrons_per_atom": 8.9, "centre_eV": -2.08, "lower_mark_eV": -3.6, "upper_mark_eV": -0.7}, "Ge 4s": {"electrons_per_atom": 1.4, "centre_eV": -9.41, "lower_mark_eV": -11.1, "upper_mark_eV": -5.1}, "Ge 4p": {"electrons_per_atom": 3.1, "centre_eV": -3.62, "lower_mark_eV": -6.4, "upper_mark_eV": -1.1}}, "states_at_the_fermi_level_per_eV_per_atom": 0.61, "mean_states_per_eV_per_atom_in_ranges_from_the_fermi_level": {"−1.5 to 0 eV": 0.76, "−0.3 to 0 eV": 0.76, "0 to 0.3 eV": 0.5, "0 to 1.5 eV": 0.33}, "shares_at_the_fermi_level_percent": {"Ni 3d": 50, "Y 4d": 22, "Ge 4p": 21, "Ge 4s": 3, "the rest": 5}, "states_at_the_fermi_level_per_eV_per_atom_of_its_element": {"Y 4d": 0.68, "Ni 3d": 0.76, "Ge 4s": 0.039, "Ge 4p": 0.31}}, "ground_state": {"method": "r²SCAN", "program": "our DFT code", "energy_above_hull_meV_per_atom": 0, "magnetic_order": "none"}, "notes_on_the_results": {"notes": ["Within 1.5 eV of the Fermi level the density of states, per eV and atom and averaged over about 0.1 eV, is highest (1.46) at the lower end of that range. Within 1.5 eV of the Fermi level it is lowest (0.15) at the upper end of that range."]}, "run_times": {"this_property": ["Our DFT code, r²SCAN single point with density of states (5 atoms, 10×10×10 k-mesh, 18×18×18 k-mesh for the density of states): 39 s on 4 vCPUs (AMD EPYC)."]}}